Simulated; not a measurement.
{"formula": "C19H17NO2", "space_group": "P-1", "property": "effective masses", "method": {"name": "r²SCAN+rVV10 without spin–orbit coupling or phonons, as the bare bands' conductivity masses, averaged over each edge's carriers at 300 K", "program": "The DFT code and BoltzTraP2 26.3.1"}, "notes": ["A carrier's mass is the harmonic mean over directions.", "The distance to the next band is the least at one k-point, among the states within 0.1 eV of the edge.", "A density-of-states mass gives the effective density of states at 300 K, and can lie under the conductivity mass where a band isn't parabolic.", "Values are capped at 50 mₑ. A heavier mass is only rough, and the interpolation's noise can make it far too light.", "Coordinates of k are in the reciprocal axes of the conventional cell.", "The remaining notes are on the crystal's structure and ground state.", "In a crystal of molecules, the gap in r²SCAN+rVV10 was typically 35 to 45% narrower than by G₀W₀ in our tests."], "values": {"electron_mass_mₑ": 5.9, "electron_masses_by_direction_mₑ": {"at 18° from b": 3.5, "at 10° from [11−1]": 7.0, "at 23° from [101]": 13}, "electron_density_of_states_mass_mₑ": 4.8, "effective_density_of_conduction_states_at_300_K_per_cm3": 2.7e+20, "conduction_bottom_at": "zone-boundary point k = (0.5, 0, 0)", "distance_to_the_next_conduction_band_eV": 0.02, "hole_mass_mₑ": 4.5, "hole_masses_by_direction_mₑ": {"along c": 1.7, "at 9° from a": 12, "normal to the ac plane": "over 50"}, "hole_density_of_states_mass_mₑ": 6.2, "effective_density_of_valence_states_at_300_K_per_cm3": 3.9e+20, "valence_top_at": "zone-boundary point k = (0.5, 0, 0)", "distance_to_the_next_valence_band_eV": 0.07}, "structure": {"cell": {"a": 8.077, "b": 8.491, "c": 10.333, "alpha": 90.22, "beta": 99.93, "gamma": 104.36}, "sites": [["C", "2i", -0.0007, 0.4267, 0.2355], ["C", "2i", 0.0168, 0.5428, 0.3355], ["C", "2i", 0.062, 0.1573, 0.2795], ["C", "2i", 0.0942, 0.3545, 0.6773], ["C", "2i", 0.1257, 0.5867, 0.8775], ["C", "2i", 0.1841, 0.9584, 0.167], ["C", "2i", 0.2165, 0.084, 0.2871], ["C", "2i", 0.2198, 0.3667, 0.7899], ["C", "2i", 0.2129, 0.0754, 0.0549], ["C", "2i", 0.2349, 0.4821, 0.8899], ["C", "2i", 0.2516, 0.0162, 0.4237], ["C", "2i", 0.2853, 0.3684, 0.2347], ["C", "2i", 0.3493, 0.1485, 0.5254], ["C", "2i", 0.346, 0.8958, 0.1795], ["C", "2i", 0.3657, 0.225, 0.2554], ["C", "2i", 0.3993, 0.1629, 0.1206], ["C", "2i", 0.4762, 0.2701, 0.4977], ["C", "2i", 0.4739, 0.0177, 0.1525], ["C", "2i", 0.4732, 0.7247, 0.6358], ["H", "2i", 0.0606, 0.8676, 0.1579], ["H", "2i", 0.0835, 0.2653, 0.5991], ["H", "2i", 0.1157, 0.5511, 0.4226], ["H", "2i", 0.1373, 0.6774, 0.955], ["H", "2i", 0.1292, 0.9514, 0.4513], ["H", "2i", 0.1243, 0.1549, 0.0393], ["H", "2i", 0.2081, 0.0122, 0.9618], ["H", "2i", 0.3073, 0.2874, 0.7997], ["H", "2i", 0.3165, 0.1388, 0.6229], ["H", "2i", 0.3318, 0.4918, 0.9783], ["H", "2i", 0.3282, 0.9272, 0.4184], ["H", "2i", 0.3551, 0.7775, 0.2139], ["H", "2i", 0.3906, 0.8085, 0.6419], ["H", "2i", 0.3895, 0.9785, 0.8363], ["H", "2i", 0.3974, 0.6039, 0.654], ["H", "2i", 0.4731, 0.2584, 0.0681], ["H", "2i", 0.4521, 0.6368, 0.4271], ["O", "2i", 0.0831, 0.911, 0.7042], ["O", "2i", 0.3563, 0.5049, 0.2088], ["N", "2i", 0.1123, 0.3204, 0.25]], "relaxed_in": "r²SCAN+rVV10", "starting_structure": "a measured one from the Crystallography Open Database"}, "ground_state": {"method": "r²SCAN+rVV10", "program": "dft", "energy_above_hull_meV_per_atom": 196, "magnetic_order": "none"}, "notes_on_the_results": {"notes": ["Holes, whose edge lies at the zone-boundary point k = (0.5, 0, 0): 1.71 mₑ along c, 12.4 at 9° from a and 300 normal to the ac plane, with a harmonic mean of 4.49. Their density-of-states mass, with all bands and valleys, is 6.19 mₑ. At the edge's own wavevector, the next band lies 0.19 eV lower. Among the states within 0.1 eV of the edge, that vertical distance falls to about 0.07 eV."], "on_the_method": {"known_error": "We have no test on crystals of molecules or on bands as narrow as its electrons' and holes', whose masses depend strongly on the functional, and whose real carriers often hop as small polarons."}}, "run_times": {"this_property": ["r²SCAN+rVV10 single point with band energies, 5 runs (78 atoms, 18 k-points): from 11 s (bands at 42 k-points) to 2.0 min (bands at 320 k-points) on 16 vCPUs, summing to 4.3 min.", "BoltzTraP2, band interpolation and Boltzmann transport (78 atoms, 7 bands, 325 irreducible k-points): 5 s on 4 vCPUs (AMD EPYC).", "Together these used 69 vCPU-minutes."]}}